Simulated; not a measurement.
{"formula": "Cu6TaNbTe8", "space_group": "P-4m2", "property": "relaxed structure and formation energy", "method": {"name": "r²SCAN+rVV10", "program": "dft", "known_error": "On compounds with a large volume per atom in our tests, it missed measured formation enthalpies by 0.06 eV per atom and volumes by 1.7% on average. Its competing phases and elements may have used any of our builds. Put on one zero, their energies agreed within 0.13 meV per atom in nine of ten, but about one magnetic run in fifty ended in another state."}, "notes": ["A learned potential took the relaxation's first steps, and DFT finished it. No distortion of lower symmetry was looked for, except any that an order of spins or orbitals brings, so the crystal may be unstable against one.", "The values with spin–orbit coupling rest on a further run, with no atom moved. All the others leave it out.", "The hull is built from a list of measured and predicted phases of these elements, in the same method. Most of those were relaxed by a learned potential and then loosely by DFT, which in a few left the potential's cell as it was.", "In our tests the cohesive energies of 22 transition metals missed by 0.4 eV per atom on average, and a compound carries its elements' errors in proportion.", "A label such as Cu1 counts that element's sites, in the structure's order.", "The formation energy is relative to fcc Cu, bcc Ta, bcc Nb and trigonal Te.", "Our list of phases has no other structure of this formula, so none was compared.", "The relaxed crystal is itself among the listed phases, one from the Materials Project.", "r²SCAN+rVV10 puts Cu's and Ag's filled d levels too high, so such a compound's gap is typically 0.6 to 1.1 eV too narrow, and can close."], "caution": "Some of these results are doubtful; see the notes after them.", "values": {"formation_energy_eV_per_atom": -0.312, "energy_above_hull_meV_per_atom": 0, "cohesive_energy_eV_per_atom": 4.06, "band_gap_eV": 1.11, "density_g_per_cm3": 6.77, "volume_Å3_per_atom": 25.7, "magnetic_order": "none", "formation_energy_with_spin_orbit_eV_per_atom": -0.306, "band_gap_with_spin_orbit_eV": 1.02, "dimensions_of_bonding": 3, "is_polar": false, "nearest_neighbours_Å": {"Cu–Te": 2.59, "Nb–Te": 2.65, "Ta–Te": 2.65}, "neighbours": {"Cu1": "4 Te at 2.59 Å and 2 Nb at 2.95 Å [CuTe₄ tetrahedron]", "Cu2": "4 Te at 2.59 Å and 2 Ta at 2.95 Å [CuTe₄ tetrahedron]", "Cu3": "4 Te at 2.59 Å, 1 Ta at 2.95 Å and 1 Nb at 2.96 Å [CuTe₄ tetrahedron, angles 108 to 114°]", "Ta": "4 Te at 2.65 Å and 6 Cu at 2.95 Å [TaTe₄ tetrahedron]", "Nb": "4 Te at 2.65 Å and 6 Cu (2 at 2.95 and 4 at 2.96 Å) [NbTe₄ tetrahedron]", "Te1": "3 Cu at 2.59 Å and 1 Nb at 2.65 Å", "Te2": "3 Cu at 2.59 Å and 1 Ta at 2.65 Å"}, "lowest_mixture_of_other_formulas": [{"formula": "Cu3NbTe4", "space_group": "P-43m", "share_of_atoms": 0.5, "formation_energy_eV_per_atom": -0.328, "structure_is_from": "the Materials Project"}, {"formula": "Cu3TaTe4", "space_group": "P-43m", "share_of_atoms": 0.5, "formation_energy_eV_per_atom": -0.295, "structure_is_from": "the Materials Project"}], "energy_above_that_mixture_meV_per_atom": 0}, "structure": {"cell": {"a": 8.347, "c": 5.902}, "sites": [["Cu", "1a", 0, 0, 0], ["Cu", "1b", 0.5, 0.5, 0], ["Cu", "4i", 0.2504, 0.2504, 0.5], ["Ta", "1c", 0.5, 0.5, 0.5], ["Nb", "1d", 0, 0, 0.5], ["Te", "4j", 0.2594, 0, 0.2408], ["Te", "4k", 0.2407, 0.5, 0.2405]], "relaxed_in": "r²SCAN+rVV10", "before_relaxation": {"source": "a calculated one from the Materials Project", "space_group": "P-4m2", "cell": {"a": 8.525, "c": 6.015}, "sites": [["Cu", "1a", 0, 0, 0], ["Cu", "1b", 0.5, 0.5, 0], ["Cu", "4i", 0.25, 0.25, 0.5], ["Ta", "1c", 0.5, 0.5, 0.5], ["Nb", "1d", 0, 0, 0.5], ["Te", "4j", 0.2556, 0, 0.2448], ["Te", "4k", 0.2444, 0.5, 0.2445]]}}, "notes_on_the_results": {"notes": ["Through its 4 Te, Cu1 shares edges with 2 Nb, and corners with 8 Cu (Cu–Te–Cu 107°). Through its 4 Te, Cu2 shares edges with 2 Ta, and corners with 8 Cu (Cu–Te–Cu 107°). Through its 4 Te, Cu3 shares edges with 1 Ta and 1 Nb, and corners with 8 Cu (Cu–Te–Cu 107 to 108°). Through its 4 Te, Ta shares edges with 6 Cu. Through its 4 Te, Nb shares edges with 6 Cu.", "No moments survive from a start with parallel spins.", "Whether the band gap is direct is left open, since the calculated cell is nearly 8 copies of a smaller one, whose bands it folds together."]}, "run_times": {"relaxation_and_ground_state": ["The learned potential PET-MAD, first guess at the structure, which DFT may not use (16 atoms): 13 s on 4 vCPUs (AMD EPYC).", "r²SCAN+rVV10 single point, 2 runs (16 atoms): 13 s (16 k-points) and 34 s (24 k-points, spin-polarised) on 4 vCPUs (Intel Xeon 6975P-C).", "r²SCAN+rVV10 single point (16 atoms, 175 k-points): 12 s on 16 vCPUs (AMD EPYC).", "r²SCAN+rVV10 relaxation (16 atoms, 24 k-points, 5 steps): 20 s on 4 vCPUs (AMD EPYC).", "r²SCAN+rVV10 single point with band energies, 3 runs (16 atoms, 24 k-points): from 17 s (bands at 12 k-points) to 94 s (bands at 59 k-points) on 4 vCPUs, summing to 2.5 min.", "r²SCAN+rVV10+SOC single point with band energies (16 atoms, 16 k-points, bands at 9 k-points): 24 s on 16 vCPUs (AMD EPYC).", "Together these used 25 vCPU-minutes."]}}